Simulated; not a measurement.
{"formula": "BaAu2SiSeS3", "space_group": "P1", "property": "effective masses", "method": {"name": "r²SCAN+rVV10 without spin–orbit coupling or phonons, as the bare bands' conductivity masses, averaged over each edge's carriers at 300 K", "program": "The DFT code and BoltzTraP2 26.3.1", "known_error": "In our tests against HSE06 with spin–orbit coupling, r²SCAN's mean masses were 8% off for the electrons of 12 semiconductors and 13% off for the holes of nine, which were mostly too light."}, "notes": ["A carrier's mass is the harmonic mean over directions.", "The distance to the next band is the least at one k-point, among the states within 0.1 eV of the edge.", "Spin–orbit coupling on its heavy atoms can change the masses markedly.", "Coordinates of k are in the reciprocal axes of the conventional cell."], "caution": "The crystal's structure or ground state is in some doubt; see the notes after the results.", "structure": {"cell": {"a": 6.352, "b": 6.367, "c": 6.447, "alpha": 77.94, "beta": 60.27, "gamma": 61.08}, "sites": [["Ba", "1a", 0, 0, 0], ["Au", "1a", 0.4895, 0.3261, 0.6818], ["Au", "1a", 0.5009, 0.692, 0.3294], ["Si", "1a", 0.9874, 0.5014, 0.5129], ["Se", "1a", 0.3658, 0.4876, 0.1703], ["S", "1a", 0.0194, 0.5103, 0.827], ["S", "1a", 0.6451, 0.8274, 0.5206], ["S", "1a", 0.9611, 0.1812, 0.5011]], "relaxed_in": "r²SCAN+rVV10", "starting_structure": "a calculated one from the Open Quantum Materials Database"}, "values": {"electron_mass_mₑ": 0.32, "electron_masses_by_direction_mₑ": {"at 10° from a": 0.25, "at 7° from [1−1−1]": 0.35, "at 5° from [01−1]": 0.4}, "electron_density_of_states_mass_mₑ": 0.32, "effective_density_of_conduction_states_at_300_K_per_cm3": 4.5e+18, "conduction_bottom_at": "Γ", "distance_to_the_next_conduction_band_eV": 1.82, "hole_mass_mₑ": 0.47, "hole_masses_by_direction_mₑ": {"at 12° from [1−1−1]": 0.29, "at 13° from [01−1]": 0.44, "at 7° from a": 1.6}, "hole_density_of_states_mass_mₑ": 0.58, "effective_density_of_valence_states_at_300_K_per_cm3": 1.1e+19, "valence_top_at": "zone-boundary point k = (0, 0.5, −0.5)", "distance_to_the_next_valence_band_eV": 1.08}, "ground_state": {"method": "r²SCAN+rVV10", "program": "dft", "energy_above_hull_meV_per_atom": 68, "magnetic_order": "none"}, "notes_on_the_results": {"notes": ["The remaining notes are on the crystal's structure and ground state.", "At its size, the gap in r²SCAN+rVV10 is typically 20 to 40% too narrow, by our tests, and can be under half the real one."]}, "run_times": {"this_property": ["r²SCAN+rVV10 single point with band energies, 5 runs (8 atoms, 4×4×4 k-mesh): from 12 s (bands at 172 k-points) to 18 s (bands at 293 k-points) on 16 vCPUs (AMD EPYC), summing to 74 s.", "BoltzTraP2, band interpolation and Boltzmann transport (8 atoms, 2 bands, 694 irreducible k-points): 11 s on 4 vCPUs (Intel Xeon).", "Together these used 20 vCPU-minutes."]}}